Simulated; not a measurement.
{"formula": "Fe(N2H4)(PO4)", "space_group": "Pccn", "property": "band gap", "method": {"name": "HSE06, without phonons or spin–orbit coupling", "program": "dft", "known_error": "In our tests on 44 magnetic insulators of 3d metals, HSE06 missed the measured gap, mostly an edge of absorption, by 0.7 eV on average, and was usually too wide."}, "notes": ["Excitations within a partly filled d shell can absorb light far below this gap.", "Coordinates of k are in the reciprocal axes of the conventional cell.", "The remaining notes are on the crystal's structure and ground state.", "r²SCAN can choose the wrong magnetic order, or give one to a crystal that really has none."], "values": {"band_gap_eV": 3.41, "gap_type": "direct", "valence_top_at": "zone-boundary point k = (0, 0.5, 0)", "conduction_bottom_at": "zone-boundary point k = (0, 0.5, 0)", "least_direct_gap_eV": 3.41}, "structure": {"cell": {"a": 6.34, "b": 7.704, "c": 8.661}, "sites": [["Fe", "4a", 0, 0, 0], ["P", "4c", 0.25, 0.25, 0.2411], ["O", "8e", 0.0598, 0.1997, 0.1396], ["O", "8e", 0.1894, 0.0928, 0.8405], ["N", "8e", 0.2336, 0.6572, 0.0787], ["H", "8e", 0.1135, 0.6368, 0.0021], ["H", "8e", 0.1805, 0.6219, 0.1857]], "relaxed_in": "r²SCAN", "starting_structure": "a measured one from the Crystallography Open Database"}, "ground_state": {"method": "r²SCAN", "program": "dft", "energy_above_hull_meV_per_atom": 92, "band_gap_eV": 1.59, "magnetic_order": "antiferromagnetic"}, "run_times": {"this_property": ["HSE06 single point with band energies (48 atoms, 24 k-points, bands at 4 k-points, spin-polarised): 80 s on 16 vCPUs (AMD EPYC)."]}}